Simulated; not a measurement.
{"formula": "CuInTe2", "space_group": "I-42d", "property": "a U for most anions' p and metals' d shells, and the gap", "method": {"name": "ACBN0, starting from the crystal as relaxed in r²SCAN+rVV10", "program": "Octopus 16.4; Quantum ESPRESSO 7.5", "run_in": "PBEsol+U by ACBN0", "as_run": ["Octopus calculated a U, less its J, for each shell below, from its own orbitals and occupations by ACBN0, self-consistently in PBEsol, without spin or spin–orbit coupling and with no atom moved."], "by_quantity": ["band gap: PBEsol with ACBN0's U's"], "in_general": "ACBN0 gives most anions' p shells and most metals' filled or filling d shells a U, from their Hartree–Fock energy, self-consistently in PBEsol without spin–orbit coupling. Its orbitals aren't orthogonalised, which can change gaps by 1 eV. A magnet starts from its ground state's order, and its orbitals' states aren't searched. On 67 crystals, four magnetic, our tests missed measured gaps by 0.5 eV on average, and by up to 2.4. Octopus calculates the U's and the bands, and Quantum ESPRESSO checks the gap with the same U's. Our own scripts read the gaps from them."}, "notes": ["Octopus calculated a U, less its J, for each shell below, from its own orbitals and occupations by ACBN0, self-consistently in PBEsol, without spin or spin–orbit coupling and with no atom moved.", "Hubbard U: Cu 3d 8.00, In 4d 16.06 and Te 5p 1.90 eV. No other shell gets one. A state counts towards a U by its share on that shell, so the U is smaller, often by half, where the shell's band mixes with another.", "The band edges were sought on the k-mesh, and at the ground state's own edges and nearest valleys."], "values": {"band_gap_by_ACBN0_in_eV": 0.6, "mean_U_of_the_most_electronegative_anion's_p_shell_by_ACBN0_in_eV": 1.9}, "structure": {"cell": {"a": 6.199, "c": 12.415}, "sites": [["Cu", "4a", 0, 0, 0], ["In", "4b", 0, 0, 0.5], ["Te", "8d", 0.2156, 0.25, 0.125]], "relaxed_in": "r²SCAN+rVV10", "starting_structure": "a measured one from the Crystallography Open Database"}, "notes_on_the_results": {"notes": ["Band gap: those U's give 0.60 eV (Quantum ESPRESSO, which checks it, gives 0.62 eV). It is direct. In plain PBEsol, on the same structure, there is no gap."]}, "run_times": {"this_calculation": ["Octopus, PBEsol ACBN0 self-consistent DFT+U ground state with a second run without U (8 atoms, 32 k-points, 46×38×46 real-space grid): 28 min on 16 vCPUs (AMD EPYC)."]}}